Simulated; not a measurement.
{"fragment": "H", "formula": "H", "covered_by": "Br*, 10 in the cell, or 8.6 a nm²", "face": "Al₃Sc(111)", "about": "Part of a network of reactions for the thermal atomic layer deposition of Al3Sc on itself. The slab was cut from the crystal at rev-vdW-DF2's lattice (a = 4.094 Å), and is 7.3 Å thick, with its lowest 50% of atoms held and Al and Sc outermost. In rev-vdW-DF2 it had the lowest surface energy of 9 endings of 5 low-index faces that aren't polar, each in its smallest cell, at chemical potentials midway between those of the film's equilibria with its two neighbouring solids. In rev-vdW-DF2's tests of this slab with Cl, CO and an adatom, a finer k-mesh than the energies' moved an energy of adsorption by up to 0.03 eV (2.3%), a wider cell (where the site was the same) by 0.04 eV (2.8%), and more held layers by 0.11 eV (7.6%), where the percentages are of those energies' mean size.", "method": "Plane-wave PAW DFT in our DFT code. rev-vdW-DF2 made the structures and vibrations, from starts that learned potentials proposed, and r²SCAN+rVV10, optB88-vdW and RPBE are single points on those structures. optB88-vdW is close kin to rev-vdW-DF2, so their agreement shows little. RPBE has no dispersion, so it binds large fragments too weakly, to the slab and to each other. A star marks what is adsorbed. Energies are electronic, with no zero-point energy unless they say so. PET-MAD ran with D3 dispersion. The slab is Al48Sc16, with its lowest 32 atoms held, in a cell of 1.16 nm² by 25 Å, with a dipole correction. Its k-mesh is 2×2 shifted for structures and 3×3 shifted for energies, which are extrapolated from a Gaussian smearing of 0.2 eV. Each energy had a search for lower electronic states. rev-vdW-DF2's also tested for a magnet, and the other methods have spin only where it found one. In a bond or a structure the slab's atoms are marked (s) and the layer's (l), and z is from the slab's highest atom under the layer alone. Atoms count as bonded within 1.22 times the sum of their covalent radii plus 0.1 Å, and hollows of different stacking aren't told apart. Wavenumbers are with the slab held still, so by the reduced mass the stretch of a bond to one of its atoms is too low, by up to about half where that atom is much the lighter. The layer is held still too, so the stretch of a heavy atom's bond to one of its light atoms can be several times too low. The layer's copies are spectators, and whatever the equation names is added to them. Every structure has that same count, which stay whole on the slab but are arranged anew, and its energy is taken against the layer alone, as its own search arranged it, which needn't be the lowest way. What is added can squeeze the spectators into the rest of a small cell, which can cost more than on a wide face at this coverage. Only a metal atom that is added, bare or in a complex, may bond to spectators, and not if one of its ligands is their like. Any other bond to one counts as another species, and so as another step. Whether such a layer would form, or last at a process's temperature, isn't tested here.", "the_layer_alone_in_rev-vdW-DF2": {"copies_by_their_bonds": {"Br to 1 Al and 1 Sc": 10}}, "known_errors": ["Against 9 binding energies of H, O and small molecules on Ru, Rh and Ir, derived from measurements, the mean absolute error was 0.33 eV (29% of the mean size) in rev-vdW-DF2, 0.49 (43%) in r²SCAN+rVV10, 0.33 (29%) in optB88-vdW and 0.29 (25%) in RPBE. In rev-vdW-DF2, all of them were too strong. RPBE's error is mostly that of NH₃ and two alkanes, which it binds too weakly or not at all. In rev-vdW-DF2, 7 differences between them of over 0.2 eV (0.61 on average) were 25% off, and 100% had the right sign. So rev-vdW-DF2 missed our pass mark (0.2 eV and 25%, with differences under 50% off and 85% right in sign). Trends between faces are barely tested. No measured case had a halogen, a precursor or a large ligand, or was on Mo or a compound.", "That check is of clean faces. Among spectators only two values were checked, water's binding among O on Ru and CO's barrier to burning among O on Rh (with 0.44 of a layer, against the measured 0.5), and the mean absolute error was 0.18 eV (20% of the mean size) in rev-vdW-DF2, 0.33 (37%) in r²SCAN+rVV10, 0.18 (21%) in optB88-vdW and 0.27 (30%) in RPBE. These are too few for a pass.", "A lower arrangement may exist. A fragment that is no step's reactant has seldom had such a start.", "Of 161 random states and tops on covered faces, a search twice as long from another seed found one lower by over 0.1 eV for 29 (18%), by 1.12 eV at most, and only a higher one for 25. It found one for 1 of the 2 that had none.", "In 14 random cases with no spin in the narrower cells, VASP's r²SCAN+rVV10 gave the saddles' heights over their two ends within 0.008 eV of this program's on average (1.0% of their mean size), and 0.04 eV at worst."], "search": "The learned potential PET-MAD relaxed 64 starts, and then 32 changes to the lowest. Some were set aside, as a spectator rose out of contact with the slab (6 starts). Another learned potential relaxed the lowest again. DFT relaxed 4 of the proposed structures.", "reaction": "0.5 H2(g) → H*", "its_energy_eV": {"covered": {"rev-vdW-DF2": -0.26, "r²SCAN+rVV10": -0.35, "optB88-vdW": -0.27, "RPBE": -0.09, "range": "0.26 eV, 107% of their mean size (0.09 eV without RPBE)", "signs": "agree"}, "clean": {"rev-vdW-DF2": -0.43, "r²SCAN+rVV10": -0.51, "optB88-vdW": -0.43, "RPBE": -0.3}}, "rise_from_the_clean_face_eV": {"rev-vdW-DF2": 0.17, "r²SCAN+rVV10": 0.15, "optB88-vdW": 0.16, "RPBE": 0.21, "range": "0.06 eV, 35% of their mean size (0.02 eV without RPBE)", "signs": "agree"}, "in_rev-vdW-DF2": {"bonded": "H to 2 Al and 1 Sc", "bonded_on_the_clean_face": "H to 2 Al and 1 Sc", "bonds_to_the_slab_Å": {"H1–Al(s)": [1.74, 1.99], "H1–Sc(s)": [2.01]}, "bader_charge_e": -0.81, "work_function_eV": {"the_layer_alone": 4.9, "with_it": 4.92}, "wavenumbers_cm-1": "668 1069 1272", "to_the_nearest_spectators_Å": ["H1–Br(l) 2.95", "H1–Br(l) 2.96", "H1–Br(l) 3.02"], "structure_Å": "H1 0.00 0.00 0.64; Sc(s) -1.54 -1.04 -0.12; Al(s) 1.37 -1.11 -0.27; Al(s) -0.11 1.38 -0.41; Br(l) -2.59 0.38 2.01; Br(l) 2.36 -1.21 1.96; Br(l) -0.73 -2.63 1.93"}, "run_times": ["a search for a fragment's layers with the learned potential PET-MAD (80 atoms): 1,519 s on 16 vCPUs (AMD EPYC).", "anneals by molecular dynamics, and relaxations with a learned potential, and not DFT (74 atoms): 79 s on one shared H100.", "relaxations with a learned potential, and not DFT, 2 runs (74 to 75 atoms): 1 s each on one shared H100.", "rev-vdW-DF2 relaxation of a slab in our DFT code, 8 runs (74 to 75 atoms): 36 to 197 s each on 16 vCPUs (AMD EPYC, Intel Xeon).", "rev-vdW-DF2 single point on a slab in our DFT code, with a search for lower electronic states, 5 runs (74 to 75 atoms): 49 to 533 s each on 16 vCPUs (AMD EPYC, Intel Xeon).", "a search for a fragment's poses with the learned potential PET-MAD (65 atoms): 67 s on 16 vCPUs (AMD EPYC).", "a search for a fragment's poses among spectators with the learned potential PET-MAD (75 atoms): 356 s on 16 vCPUs (Intel Xeon).", "r²SCAN+rVV10 single point on a slab in our DFT code, with a search for lower electronic states, 2 runs (74 to 75 atoms): 82 to 253 s each on 16 vCPUs (AMD EPYC, Intel Xeon).", "optB88-vdW single point on a slab in our DFT code, with a search for lower electronic states, 2 runs (74 to 75 atoms): 22 to 27 s each on 16 vCPUs (AMD EPYC).", "RPBE single point on a slab in our DFT code, with a search for lower electronic states, 2 runs (74 to 75 atoms): 16 to 37 s each on 16 vCPUs (AMD EPYC).", "rev-vdW-DF2 force constants of an adsorbate by finite differences in our DFT code (75 atoms): 166 s on 16 vCPUs (Intel Xeon)."]}